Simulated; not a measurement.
{"material": "ScCu₂Ga on 4H-SiC(0001)", "family": "contacts to silicon carbide", "design": {"semiconductor": "4H-SiC", "face": "(0001)", "contact": "ScCu2Ga"}, "name": "ScCu₂Ga on 4H-SiC(0001)", "semiconductor": "4H-SiC", "semiconductor_face": "(0001)", "contact": "ScCu2Ga", "contact_structure": "relaxed from COD 1524876", "contact_space_group": "Fm-3m", "spin": "none, so any magnetic order is left out", "terminating_element": null, "segregated_element": null, "method": "Periodic cells of alternating semiconductor and contact, each with two interfaces and its own orientation of the contact, which takes the strain. The learned potential PET-MAD chose each cell's endings and arrangement. Our DFT code then relaxed all but the semiconductor's middle in r²SCAN (PAW, 480 eV). A barrier joins r²SCAN's Fermi level to the bulk's HSE06 band edges through the electrostatic potential in that middle, with spin–orbit coupling in the valence edge. It is the named face's, and the interface energy is the mean of that face's and the opposite one's. The interface energy is against the bulk semiconductor and the strained contact, whose strain energy is the learned potential's, at the chemical potentials given, which are in the middle of any range that is left free, and against the pure element for any added atoms. That with no reservoir has each cell at the potentials that favour it least, of those that the two crystals allow. A relaxation has settled once its forces are under 0.12 eV/Å and the next step promises under 0.03 eV, or once they are under 0.35 eV/Å and two steps have gained under 0.03 eV.", "check_against_measurements": {"summary": "This method failed its comparison with measurements on such contacts. Against 8 published barriers of cleanly laid or reacted contacts on bare 6H-SiC, it was 0.39 eV off (root mean square), and 0.18 eV too high on average. Seven more, on oxygen-covered 3C-SiC, were 0.71 eV too low. Over all 15, the difference between two contacts was 0.51 eV off, which is worse than the 0.41 eV of predicting none, and had the right sign in only 12 of 23 pairs that differ by 0.2 eV or more. Most compounds, and interface energies, are unchecked. The calculated gaps are 0.11 to 0.14 eV under the measured ones in Hara's thesis (Kyoto University). So these values are this method's, and aren't known to be a real contact's.", "properties": {}}, "notes": ["on this polar face the barrier is rough, as the potential's slope in the semiconductor's middle is followed in a straight line to the face", "every interface is clean and at 0 K; the search lets the outer 3 to 4 Å of each crystal mix, which for a reactive metal can take up most or all of the contact, as that may be only 11 Å thick", "the search is short and can miss the lowest arrangement, and the barriers have no image lowering or band bending", "the k-mesh is shifted to leave out the zone's centre, so states at a band's very edge aren't sampled; a negative barrier means that the Fermi level lies in the band, and its size is rough", "VASP supplied the band edges' small steps from the k-mesh to the true extrema, and the spin–orbit shift", "the search could add or remove outer atoms, so the element that meets the contact needn't be the one that usually ends this face"], "electron_barrier_eV": 1.44, "hole_barrier_eV": 1.69, "hse06_band_gap_eV": 3.14, "interface_energy_J_per_m2": 1.11, "interface_energy_with_no_reservoir_J_per_m2": 1.77, "values_are": "means over the cells", "cells_without_a_result": 0, "barrier_standard_error_eV": 0.19, "barrier_standard_error_is": "from the 0.27 eV by which such a contact's cells usually scatter", "chemical_potentials_against_the_elements_eV": {"Si": -0.36, "C": -0.36, "Sc": -0.55, "Cu": -0.27, "Ga": -0.55}, "cells": [{"contact_face": "(111)", "contact_strains_percent": [-6.2, -6.2], "area_angstrom2": 57.4, "formula": "C63Cu25Ga13Sc17Si62", "electron_barrier_eV": 1.55, "hole_barrier_eV": 1.59, "interface_energy_J_per_m2": 1.04, "rough_electron_barrier_at_the_opposite_face_eV": 1.06, "k_mesh": [4, 4, 1], "largest_force_eV_per_angstrom": 0.102, "relaxation_settled": true, "thickest_mixed_layer_angstrom": 0.0, "contact_atoms": 55, "contact_atoms_over_3.6_angstrom_from_the_semiconductors": 42, "structure_from_the_learned_potential": {"lattice_angstrom": [[-1.538, 7.991, 0.0], [-6.152, -5.327, 0.0], [0.78, -0.76, 37.466]], "species": ["Cu", "Ga", "Ga", "Ga", "Ga", "Cu", "Cu", "Cu", "Cu", "Cu", "Cu", "Cu", "Sc", "Sc", "Sc", "Sc", "Sc", "C", "C", "C", "C", "C", "C", "C", "Si", "Si", "Si", "Si", "Si", "Si", "Si", "C", "C", "C", "C", "C", "C", "C", "Si", "Si", "Si", "Si", "Si", "Si", "Si", "C", "C", "C", "C", "C", "C", "C", "Si", "Si", "Si", "Si", "Si", "Si", "Si", "C", "C", "C", "C", "C", "C", "C", "Si", "Si", "Si", "Si", "Si", "Si", "Si", "C", "C", "C", "C", "C", "C", "C", "Si", "Si", "Si", "Si", "Si", "Si", "Si", "C", "C", "C", "C", "C", "C", "C", "Si", "Si", "Si", "Si", "Si", "Si", "Si", "C", "C", "C", "C", "C", "C", "C", "Si", "Si", "Si", "Si", "Si", "Si", "Si", "C", "C", "C", "C", "C", "C", "C", "Si", "Si", "Si", "Si", "Si", "Si", "Si", "C", "C", "C", "C", "C", "C", "C", "Si", "Si", "Si", "Si", "Si", "Si", "Sc", "Cu", "Ga", "Cu", "Sc", "Sc", "Sc", "Cu", "Cu", "Cu", "Cu", "Cu", "Ga", "Cu", "Ga", "Ga", "Ga", "Cu", "Sc", "Sc", "Sc", "Sc", "Cu", "Cu", "Cu", "Cu", "Ga", "Ga", "Ga", "Ga", "Cu", "Cu", "Cu", "Cu", "Sc", "Sc", "Sc", "Sc"], "cartesian_positions_angstrom": [[-4.594, 4.428, -14.932], [-1.503, 0.888, -15.126], [-4.579, -1.779, -14.597], [-5.384, 2.209, -14.844], [-2.28, 4.878, -14.782], [-1.551, 7.139, -14.544], [-0.769, 3.06, -14.546], [-3.771, 0.461, -14.564], [-6.14, 0.008, -13.936], [-5.372, -4.032, -13.742], [-2.292, -1.308, -13.721], [-3.046, 2.675, -13.746], [-4.611, 4.451, -12.25], [-1.535, 0.886, -12.113], [-6.011, -1.868, -11.964], [-1.691, 6.125, -11.983], [-4.607, 1.071, -12.0], [-6.153, -0.003, -10.456], [-1.614, 7.925, -10.45], [-1.446, 2.626, -10.443], [-3.095, 0.098, -10.448], [-3.109, 5.278, -10.412], [-4.562, -2.67, -10.408], [-4.64, 2.711, -10.414], [-1.556, 4.386, -9.773], [-4.561, -0.876, -9.776], [-6.188, 1.811, -9.779], [-6.092, -3.625, -9.77], [-1.63, -0.909, -9.776], [-3.049, 1.859, -9.775], [-4.617, 4.435, -9.664], [-1.532, 4.43, -7.885], [-6.162, 1.772, -7.888], [-4.611, -0.881, -7.887], [-6.14, -3.57, -7.879], [-3.07, 1.792, -7.882], [-1.558, -0.893, -7.883], [-4.614, 4.437, -7.815], [-6.144, -1.784, -7.256], [-4.612, 0.895, -7.256], [-1.547, 6.211, -7.256], [-1.539, 0.885, -7.251], [-6.156, 3.538, -7.22], [-3.066, 3.55, -7.22], [-3.082, -1.769, -7.222], [-1.538, 0.887, -5.358], [-3.072, 3.551, -5.34], [-6.149, -1.778, -5.361], [-1.54, 6.213, -5.362], [-3.078, -1.774, -5.341], [-4.614, 0.89, -5.361], [-6.153, 3.546, -5.34], [-6.153, -3.552, -4.723], [-1.534, 4.439, -4.723], [-4.616, -0.886, -4.723], [-6.153, 1.771, -4.723], [-1.537, -0.887, -4.723], [-3.075, 1.773, -4.723], [-4.614, 4.438, -4.718], [-6.152, -3.552, -2.836], [-1.538, 4.44, -2.836], [-4.614, -0.888, -2.836], [-6.152, 1.776, -2.836], [-1.538, -0.888, -2.836], [-3.076, 1.776, -2.836], [-4.614, 4.44, -2.836], [-4.614, -2.664, -2.205], [-6.152, 0.0, -2.205], [-3.076, 0.0, -2.205], [-4.614, 2.664, -2.205], [0.0, 0.0, -2.205], [-1.538, 2.664, -2.205], [-3.076, 5.327, -2.205], [-4.614, -2.664, -0.312], [-6.152, 0.0, -0.312], [-3.076, 0.0, -0.312], [-4.614, 2.664, -0.312], [0.0, 0.0, -0.312], [-1.538, 2.664, -0.312], [-3.076, 5.327, -0.312], [-6.152, -3.552, 0.312], [-1.538, 4.44, 0.312], [-4.614, -0.888, 0.312], [-6.152, 1.776, 0.312], [-1.538, -0.888, 0.312], [-3.076, 1.776, 0.312], [-4.614, 4.44, 0.312], [-6.152, -3.552, 2.199], [-1.538, 4.44, 2.199], [-4.614, -0.888, 2.199], [-6.152, 1.776, 2.199], [-1.538, -0.888, 2.199], [-3.076, 1.776, 2.199], [-4.614, 4.44, 2.199], [-1.538, 0.888, 2.83], [-3.076, 3.552, 2.83], [-6.152, -1.776, 2.83], [-1.538, 6.215, 2.83], [-3.076, -1.776, 2.83], [-4.614, 0.888, 2.83], [-6.152, 3.552, 2.83], [-1.533, 0.891, 4.724], [-3.076, 3.556, 4.729], [-6.152, -1.774, 4.728], [-1.537, 6.212, 4.725], [-3.079, -1.77, 4.725], [-4.612, 0.889, 4.73], [-6.154, 3.55, 4.73], [-6.151, -3.547, 5.358], [-1.535, 4.438, 5.357], [-4.619, -0.888, 5.356], [-6.155, 1.77, 5.351], [-1.535, -0.885, 5.342], [-3.068, 1.778, 5.345], [-4.619, 4.447, 5.345], [-4.62, 4.453, 7.232], [-1.53, -0.883, 7.218], [-6.158, 1.768, 7.244], [-3.061, 1.775, 7.232], [-1.533, 4.439, 7.258], [-6.149, -3.544, 7.259], [-4.624, -0.891, 7.256], [-4.607, 2.668, 7.82], [-6.157, 0.0, 7.899], [-3.076, 5.344, 7.864], [-3.068, -0.011, 7.862], [-1.533, 2.661, 7.89], [-0.008, 0.005, 7.89], [-4.614, -2.659, 7.896], [-4.6, 2.675, 9.699], [-3.076, 5.279, 9.703], [-6.082, -5.264, 9.735], [-3.144, 0.009, 9.694], [-6.188, -0.002, 9.871], [-1.522, 2.637, 9.841], [-4.598, -2.637, 9.862], [-3.112, 1.715, 10.304], [-6.148, 1.848, 10.314], [-4.558, 4.44, 10.333], [-4.589, -0.84, 10.432], [-1.626, 4.426, 10.403], [-6.108, -3.581, 10.46], [-1.517, -0.863, 10.897], [-3.676, 0.304, 12.352], [-4.731, 2.7, 12.358], [-3.064, 4.612, 12.403], [-1.665, 2.236, 12.645], [-6.416, 0.321, 12.628], [-4.237, -2.5, 13.018], [-0.512, 0.144, 13.958], [-2.962, -0.288, 14.608], [-4.589, 1.42, 14.343], [-1.413, 4.114, 14.345], [-3.831, 3.697, 14.636], [-2.999, 5.941, 14.521], [-6.104, -2.994, 15.011], [-6.08, 3.265, 15.308], [-5.265, -0.779, 15.364], [-2.305, 1.926, 15.477], [-6.871, 1.019, 15.29], [-3.533, -2.501, 16.655], [-0.82, -0.018, 16.786], [-4.574, 1.486, 16.978], [-1.615, 4.234, 16.919], [-2.234, 1.9, 18.136], [-5.328, -0.818, 18.067], [-3.032, 5.918, 18.341], [-6.158, 3.301, 18.082], [-3.047, -0.288, 18.907], [-6.142, -2.976, 18.909], [-3.813, 3.658, 18.917], [-6.851, 1.035, 18.874], [-3.824, -2.531, 19.391], [-0.722, 0.123, 19.615], [-4.592, 1.454, 19.685], [-1.49, 4.155, 19.613], [-6.072, 3.337, 20.893], [-3.14, 5.856, 20.97], [-5.296, -0.841, 20.866], [-2.276, 1.943, 20.914]]}, "structure_relaxed_in_r2scan": {"lattice_angstrom": [[-1.538, 7.991, 0.0], [-6.152, -5.327, 0.0], [0.766, -0.815, 37.548]], "species": ["Cu", "Ga", "Ga", "Ga", "Ga", "Cu", "Cu", "Cu", "Cu", "Cu", "Cu", "Cu", "Sc", "Sc", "Sc", "Sc", "Sc", "C", "C", "C", "C", "C", "C", "C", "Si", "Si", "Si", "Si", "Si", "Si", "Si", "C", "C", "C", "C", "C", "C", "C", "Si", "Si", "Si", "Si", "Si", "Si", "Si", "C", "C", "C", "C", "C", "C", "C", "Si", "Si", "Si", "Si", "Si", "Si", "Si", "C", "C", "C", "C", "C", "C", "C", "Si", "Si", "Si", "Si", "Si", "Si", "Si", "C", "C", "C", "C", "C", "C", "C", "Si", "Si", "Si", "Si", "Si", "Si", "Si", "C", "C", "C", "C", "C", "C", "C", "Si", "Si", "Si", "Si", "Si", "Si", "Si", "C", "C", "C", "C", "C", "C", "C", "Si", "Si", "Si", "Si", "Si", "Si", "Si", "C", "C", "C", "C", "C", "C", "C", "Si", "Si", "Si", "Si", "Si", "Si", "Si", "C", "C", "C", "C", "C", "C", "C", "Si", "Si", "Si", "Si", "Si", "Si", "Sc", "Cu", "Ga", "Cu", "Sc", "Sc", "Sc", "Cu", "Cu", "Cu", "Cu", "Cu", "Ga", "Cu", "Ga", "Ga", "Ga", "Cu", "Sc", "Sc", "Sc", "Sc", "Cu", "Cu", "Cu", "Cu", "Ga", "Ga", "Ga", "Ga", "Cu", "Cu", "Cu", "Cu", "Sc", "Sc", "Sc", "Sc"], "cartesian_positions_angstrom": [[-4.599, 4.451, -15.021], [-1.489, 0.941, -15.219], [-4.583, -1.752, -14.516], [-5.414, 2.227, -14.854], [-2.265, 4.926, -14.955], [-1.574, 7.189, -14.501], [-0.801, 3.106, -14.502], [-3.753, 0.492, -14.59], [-6.153, 0.039, -13.943], [-5.39, -3.979, -13.809], [-2.283, -1.3, -13.774], [-3.078, 2.699, -13.839], [-4.63, 4.45, -12.317], [-1.527, 0.886, -12.192], [-6.036, -1.86, -11.934], [-1.667, 6.153, -11.993], [-4.586, 1.028, -12.003], [-6.148, -0.01, -10.44], [-1.602, 7.928, -10.442], [-1.46, 2.623, -10.436], [-3.086, 0.079, -10.438], [-3.101, 5.281, -10.425], [-4.571, -2.676, -10.411], [-4.632, 2.693, -10.427], [-1.564, 4.388, -9.772], [-4.558, -0.887, -9.768], [-6.178, 1.807, -9.776], [-6.105, -3.623, -9.766], [-1.612, -0.907, -9.777], [-3.049, 1.836, -9.772], [-4.612, 4.428, -9.697], [-1.533, 4.428, -7.883], [-6.159, 1.77, -7.884], [-4.609, -0.885, -7.88], [-6.14, -3.572, -7.873], [-3.07, 1.79, -7.875], [-1.557, -0.897, -7.878], [-4.613, 4.434, -7.834], [-6.146, -1.785, -7.254], [-4.612, 0.892, -7.253], [-1.545, 6.209, -7.255], [-1.539, 0.882, -7.248], [-6.152, 3.54, -7.225], [-3.07, 3.55, -7.225], [-3.08, -1.777, -7.226], [-1.538, 0.885, -5.353], [-3.072, 3.551, -5.34], [-6.15, -1.78, -5.357], [-1.54, 6.212, -5.358], [-3.079, -1.777, -5.341], [-4.614, 0.888, -5.356], [-6.152, 3.545, -5.34], [-6.152, -3.554, -4.723], [-1.535, 4.438, -4.722], [-4.616, -0.888, -4.722], [-6.153, 1.77, -4.722], [-1.538, -0.89, -4.722], [-3.075, 1.773, -4.722], [-4.614, 4.437, -4.718], [-6.152, -3.552, -2.836], [-1.538, 4.44, -2.836], [-4.614, -0.888, -2.836], [-6.152, 1.776, -2.836], [-1.538, -0.888, -2.836], [-3.076, 1.776, -2.836], [-4.614, 4.44, -2.836], [-4.614, -2.664, -2.205], [-6.152, 0.0, -2.205], [-3.076, 0.0, -2.205], [-4.614, 2.664, -2.205], [0.0, 0.0, -2.205], [-1.538, 2.664, -2.205], [-3.076, 5.327, -2.205], [-4.614, -2.664, -0.312], [-6.152, 0.0, -0.312], [-3.076, 0.0, -0.312], [-4.614, 2.664, -0.312], [0.0, 0.0, -0.312], [-1.538, 2.664, -0.312], [-3.076, 5.327, -0.312], [-6.152, -3.552, 0.312], [-1.538, 4.44, 0.312], [-4.614, -0.888, 0.312], [-6.152, 1.776, 0.312], [-1.538, -0.888, 0.312], [-3.076, 1.776, 0.312], [-4.614, 4.44, 0.312], [-6.152, -3.552, 2.199], [-1.538, 4.44, 2.199], [-4.614, -0.888, 2.199], [-6.152, 1.776, 2.199], [-1.538, -0.888, 2.199], [-3.076, 1.776, 2.199], [-4.614, 4.44, 2.199], [-1.538, 0.888, 2.83], [-3.076, 3.552, 2.83], [-6.152, -1.776, 2.83], [-1.538, 6.215, 2.83], [-3.076, -1.776, 2.83], [-4.614, 0.888, 2.83], [-6.152, 3.552, 2.83], [-1.528, 0.889, 4.718], [-3.071, 3.555, 4.724], [-6.148, -1.779, 4.722], [-1.532, 6.209, 4.722], [-3.075, -1.771, 4.723], [-4.609, 0.887, 4.726], [-6.149, 3.548, 4.726], [-6.145, -3.552, 5.356], [-1.528, 4.435, 5.356], [-4.617, -0.89, 5.352], [-6.151, 1.768, 5.352], [-1.528, -0.887, 5.344], [-3.063, 1.777, 5.339], [-4.614, 4.445, 5.341], [-4.61, 4.448, 7.221], [-1.52, -0.884, 7.22], [-6.148, 1.766, 7.245], [-3.054, 1.774, 7.217], [-1.521, 4.432, 7.258], [-6.138, -3.55, 7.254], [-4.619, -0.894, 7.249], [-4.595, 2.665, 7.814], [-6.147, -0.001, 7.902], [-3.066, 5.338, 7.855], [-3.063, -0.013, 7.845], [-1.524, 2.649, 7.885], [0.003, 0.004, 7.9], [-4.6, -2.663, 7.887], [-4.576, 2.675, 9.682], [-3.059, 5.273, 9.693], [-6.059, -5.256, 9.758], [-3.137, 0.017, 9.669], [-6.172, -0.003, 9.886], [-1.503, 2.624, 9.821], [-4.575, -2.634, 9.832], [-3.092, 1.713, 10.313], [-6.12, 1.856, 10.321], [-4.546, 4.443, 10.339], [-4.562, -0.849, 10.438], [-1.613, 4.404, 10.388], [-6.08, -3.552, 10.465], [-1.532, -0.857, 10.88], [-3.606, 0.293, 12.399], [-4.674, 2.66, 12.366], [-3.048, 4.596, 12.358], [-1.638, 2.276, 12.6], [-6.376, 0.256, 12.562], [-4.221, -2.511, 13.01], [-0.613, 0.204, 14.016], [-3.019, -0.262, 14.725], [-4.637, 1.425, 14.368], [-1.46, 4.144, 14.368], [-3.857, 3.708, 14.626], [-3.054, 5.992, 14.322], [-6.134, -2.969, 14.974], [-6.116, 3.298, 15.33], [-5.32, -0.763, 15.359], [-2.345, 1.966, 15.495], [-6.943, 1.046, 15.248], [-3.5, -2.449, 16.572], [-0.892, -0.029, 16.795], [-4.63, 1.48, 16.986], [-1.641, 4.256, 16.957], [-2.271, 1.914, 18.143], [-5.359, -0.845, 18.081], [-3.063, 5.909, 18.399], [-6.192, 3.326, 18.074], [-3.07, -0.285, 18.92], [-6.193, -2.973, 18.964], [-3.833, 3.651, 18.993], [-6.885, 1.035, 18.872], [-3.86, -2.531, 19.295], [-0.736, 0.125, 19.638], [-4.638, 1.442, 19.677], [-1.508, 4.18, 19.694], [-6.076, 3.366, 20.9], [-3.242, 5.862, 21.025], [-5.251, -0.871, 20.898], [-2.33, 1.896, 20.917]]}}, {"contact_face": "(111)", "contact_strains_percent": [6.4, 6.4], "area_angstrom2": 73.7, "formula": "C81Cu27Ga12Sc18Si81", "electron_barrier_eV": 1.34, "hole_barrier_eV": 1.79, "interface_energy_J_per_m2": 1.19, "rough_electron_barrier_at_the_opposite_face_eV": 1.08, "k_mesh": [4, 4, 1], "largest_force_eV_per_angstrom": 0.113, "relaxation_settled": true, "thickest_mixed_layer_angstrom": 0.0, "contact_atoms": 57, "contact_atoms_over_3.6_angstrom_from_the_semiconductors": 37, "structure_from_the_learned_potential": {"lattice_angstrom": [[9.227, 0.0, 0.0], [-4.614, 7.991, 0.0], [-2.881, 1.889, 35.12]], "species": ["Cu", "Cu", "Cu", "Cu", "Ga", "Ga", "Ga", "Ga", "Cu", "Cu", "Cu", "Sc", "Sc", "Sc", "Sc", "Sc", "C", "C", "C", "C", "C", "C", "C", "C", "C", "Si", "Si", "Si", "Si", "Si", "Si", "Si", "Si", "Si", "C", "C", "C", "C", "C", "C", "C", "C", "C", "Si", "Si", "Si", "Si", "Si", "Si", "Si", "Si", "Si", "C", "C", "C", "C", "C", "C", "C", "C", "C", "Si", "Si", "Si", "Si", "Si", "Si", "Si", "Si", "Si", "C", "C", "C", "C", "C", "C", "C", "C", "C", "Si", "Si", "Si", "Si", "Si", "Si", "Si", "Si", "Si", "C", "C", "C", "C", "C", "C", "C", "C", "C", "Si", "Si", "Si", "Si", "Si", "Si", "Si", "Si", "Si", "C", "C", "C", "C", "C", "C", "C", "C", "C", "Si", "Si", "Si", "Si", "Si", "Si", "Si", "Si", "Si", "C", "C", "C", "C", "C", "C", "C", "C", "C", "Si", "Si", "Si", "Si", "Si", "Si", "Si", "Si", "Si", "C", "C", "C", "C", "C", "C", "C", "C", "C", "Si", "Si", "Si", "Si", "Si", "Si", "Si", "Si", "Si", "C", "C", "C", "C", "C", "C", "C", "C", "C", "Si", "Si", "Si", "Si", "Si", "Si", "Si", "Si", "Si", "Cu", "Cu", "Cu", "Cu", "Cu", "Sc", "Sc", "Sc", "Sc", "Sc", "Cu", "Cu", "Cu", "Ga", "Ga", "Ga", "Ga", "Cu", "Cu", "Cu", "Cu", "Sc", "Sc", "Sc", "Sc", "Cu", "Cu", "Cu", "Cu", "Ga", "Ga", "Ga", "Ga", "Cu", "Cu", "Cu", "Cu", "Sc", "Sc", "Sc", "Sc"], "cartesian_positions_angstrom": [[4.896, 5.012, -14.607], [2.761, 1.158, -14.362], [7.076, 1.234, -14.573], [0.478, 5.093, -14.203], [4.782, 2.575, -14.264], [0.308, 2.327, -14.096], [-2.002, 6.3, -13.53], [2.671, 6.423, -14.03], [6.523, 3.422, -12.81], [2.528, 3.445, -13.073], [1.449, 6.142, -11.934], [4.656, 5.832, -12.005], [1.559, 0.85, -11.984], [7.709, 0.818, -12.075], [-0.071, 3.768, -11.897], [4.584, 0.936, -11.923], [1.51, 2.67, -10.45], [-1.532, 2.672, -10.469], [0.026, 5.318, -10.363], [4.611, 7.968, -10.493], [6.156, 0.005, -10.472], [3.072, 0.04, -10.416], [3.102, 5.319, -10.386], [6.092, 5.305, -10.373], [4.609, 2.617, -10.384], [1.59, 4.439, -9.761], [-1.608, 4.471, -9.787], [-0.016, 7.075, -9.788], [-0.007, 1.784, -9.752], [3.07, 7.079, -9.763], [-3.049, 7.067, -9.785], [3.055, 1.825, -9.734], [6.169, 1.817, -9.76], [4.606, 4.354, -9.739], [-1.537, 4.442, -7.883], [1.547, 4.425, -7.872], [-0.002, 1.77, -7.875], [0.0, 7.12, -7.89], [3.078, 7.103, -7.88], [-3.082, 7.112, -7.888], [6.156, 1.767, -7.879], [3.056, 1.784, -7.856], [4.601, 4.418, -7.85], [0.002, 3.563, -7.252], [-1.534, 6.222, -7.244], [1.532, 6.21, -7.246], [4.604, 0.892, -7.242], [7.684, 0.885, -7.241], [1.54, 0.883, -7.228], [4.619, 6.202, -7.25], [3.072, 3.544, -7.209], [6.153, 3.545, -7.238], [1.544, 6.223, -5.358], [4.618, 0.889, -5.352], [3.072, 3.55, -5.332], [4.614, 6.212, -5.361], [7.686, 0.883, -5.356], [6.148, 3.544, -5.356], [-1.531, 6.216, -5.357], [1.539, 0.879, -5.341], [-0.009, 3.552, -5.353], [3.082, 7.104, -4.722], [6.154, 1.772, -4.721], [4.613, 4.44, -4.716], [-3.076, 7.095, -4.723], [-0.003, 1.772, -4.726], [-1.547, 4.438, -4.725], [0.006, 7.102, -4.728], [3.075, 1.773, -4.721], [1.532, 4.445, -4.727], [3.076, 7.103, -2.836], [6.152, 1.776, -2.836], [4.614, 4.44, -2.836], [-3.076, 7.103, -2.836], [0.0, 1.776, -2.836], [-1.538, 4.44, -2.836], [0.0, 7.103, -2.836], [3.076, 1.776, -2.836], [1.538, 4.44, -2.836], [0.0, 0.0, -2.205], [7.69, 2.664, -2.205], [6.152, 5.327, -2.205], [-1.538, 7.991, -2.205], [1.538, 2.664, -2.205], [0.0, 5.327, -2.205], [1.538, 7.991, -2.205], [4.614, 2.664, -2.205], [3.076, 5.327, -2.205], [0.0, 0.0, -0.312], [7.69, 2.664, -0.312], [6.152, 5.327, -0.312], [-1.538, 7.991, -0.312], [1.538, 2.664, -0.312], [0.0, 5.327, -0.312], [1.538, 7.991, -0.312], [4.614, 2.664, -0.312], [3.076, 5.327, -0.312], [3.076, 7.103, 0.312], [6.152, 1.776, 0.312], [4.614, 4.44, 0.312], [-3.076, 7.103, 0.312], [0.0, 1.776, 0.312], [-1.538, 4.44, 0.312], [0.0, 7.103, 0.312], [3.076, 1.776, 0.312], [1.538, 4.44, 0.312], [3.076, 7.103, 2.199], [6.152, 1.776, 2.199], [4.614, 4.44, 2.199], [-3.076, 7.103, 2.199], [0.0, 1.776, 2.199], [-1.538, 4.44, 2.199], [0.0, 7.103, 2.199], [3.076, 1.776, 2.199], [1.538, 4.44, 2.199], [1.538, 6.215, 2.83], [4.614, 0.888, 2.83], [3.076, 3.552, 2.83], [4.614, 6.215, 2.83], [7.69, 0.888, 2.83], [6.152, 3.552, 2.83], [-1.538, 6.215, 2.83], [1.538, 0.888, 2.83], [0.0, 3.552, 2.83], [1.544, 6.224, 4.73], [4.62, 0.891, 4.727], [3.088, 3.558, 4.727], [4.617, 6.216, 4.728], [7.693, 0.883, 4.727], [6.156, 3.551, 4.727], [-1.527, 6.222, 4.728], [1.555, 0.887, 4.722], [0.011, 3.558, 4.726], [3.074, 7.097, 5.356], [6.152, 1.77, 5.352], [4.617, 4.442, 5.352], [-3.063, 7.104, 5.349], [0.013, 1.778, 5.328], [-1.532, 4.447, 5.332], [0.003, 7.108, 5.358], [3.085, 1.78, 5.354], [1.545, 4.446, 5.35], [-1.537, 4.443, 7.217], [-3.071, 7.118, 7.241], [0.007, 1.791, 7.217], [0.006, 7.114, 7.256], [1.544, 4.439, 7.241], [6.156, 1.784, 7.257], [4.609, 4.447, 7.255], [3.088, 1.787, 7.25], [3.068, 7.106, 7.255], [-1.528, 2.682, 7.844], [-3.066, 5.332, 7.843], [-0.006, 5.326, 7.843], [4.606, 8.004, 7.846], [1.548, 2.666, 7.864], [-1.53, 8.004, 7.87], [3.071, 5.334, 7.886], [4.621, 2.677, 7.894], [1.542, 7.997, 7.9], [-0.021, 5.311, 9.721], [7.694, 2.69, 9.735], [6.166, 5.327, 9.74], [4.593, 7.985, 9.728], [1.552, 2.656, 9.76], [-1.54, 7.994, 9.774], [4.629, 2.68, 9.834], [3.061, 5.323, 9.82], [1.536, 7.982, 9.838], [0.006, 1.774, 10.357], [-3.095, 7.119, 10.371], [-1.546, 4.443, 10.454], [1.503, 4.414, 10.398], [-0.029, 7.074, 10.395], [6.188, 1.791, 10.408], [3.076, 1.768, 10.468], [4.633, 4.482, 10.428], [3.106, 7.103, 10.476], [0.706, 0.56, 12.285], [0.259, 5.45, 12.13], [7.719, 2.112, 12.247], [5.575, 5.772, 12.283], [2.959, 1.781, 12.737], [1.531, 7.968, 12.632], [2.992, 5.279, 12.72], [-1.608, 7.245, 13.109], [5.202, 3.018, 12.951], [0.627, 3.05, 13.388], [-1.717, 4.45, 13.206], [4.106, 7.529, 13.936], [1.724, 0.922, 14.731], [0.463, 5.783, 14.539], [5.523, 5.663, 14.698], [7.251, 1.891, 14.71], [3.037, 2.98, 14.765], [-1.978, 7.007, 16.054], [0.928, 3.233, 16.153], [2.168, 7.438, 15.333], [5.236, 3.393, 15.778], [-0.108, 0.254, 16.468], [-1.494, 4.326, 16.11], [4.596, 0.754, 15.718], [2.959, 5.142, 16.322], [0.357, 6.195, 16.914], [2.346, 1.537, 17.168], [5.466, 5.512, 17.161], [6.662, 1.805, 17.228], [-2.656, 7.264, 18.395], [-0.392, 2.689, 18.266], [2.143, 7.374, 18.017], [4.262, 2.97, 18.064], [-0.341, 0.344, 19.126], [-2.664, 3.945, 18.627], [4.344, 0.378, 18.503], [1.679, 4.029, 18.446], [6.642, 1.587, 20.052], [4.42, 5.696, 19.724], [2.042, 1.62, 19.936], [-0.414, 5.636, 19.429]]}, "structure_relaxed_in_r2scan": {"lattice_angstrom": [[9.227, 0.0, 0.0], [-4.614, 7.991, 0.0], [-2.838, 1.93, 35.164]], "species": ["Cu", "Cu", "Cu", "Cu", "Ga", "Ga", "Ga", "Ga", "Cu", "Cu", "Cu", "Sc", "Sc", "Sc", "Sc", "Sc", "C", "C", "C", "C", "C", "C", "C", "C", "C", "Si", "Si", "Si", "Si", "Si", "Si", "Si", "Si", "Si", "C", "C", "C", "C", "C", "C", "C", "C", "C", "Si", "Si", "Si", "Si", "Si", "Si", "Si", "Si", "Si", "C", "C", "C", "C", "C", "C", "C", "C", "C", "Si", "Si", "Si", "Si", "Si", "Si", "Si", "Si", "Si", "C", "C", "C", "C", "C", "C", "C", "C", "C", "Si", "Si", "Si", "Si", "Si", "Si", "Si", "Si", "Si", "C", "C", "C", "C", "C", "C", "C", "C", "C", "Si", "Si", "Si", "Si", "Si", "Si", "Si", "Si", "Si", "C", "C", "C", "C", "C", "C", "C", "C", "C", "Si", "Si", "Si", "Si", "Si", "Si", "Si", "Si", "Si", "C", "C", "C", "C", "C", "C", "C", "C", "C", "Si", "Si", "Si", "Si", "Si", "Si", "Si", "Si", "Si", "C", "C", "C", "C", "C", "C", "C", "C", "C", "Si", "Si", "Si", "Si", "Si", "Si", "Si", "Si", "Si", "C", "C", "C", "C", "C", "C", "C", "C", "C", "Si", "Si", "Si", "Si", "Si", "Si", "Si", "Si", "Si", "Cu", "Cu", "Cu", "Cu", "Cu", "Sc", "Sc", "Sc", "Sc", "Sc", "Cu", "Cu", "Cu", "Ga", "Ga", "Ga", "Ga", "Cu", "Cu", "Cu", "Cu", "Sc", "Sc", "Sc", "Sc", "Cu", "Cu", "Cu", "Cu", "Ga", "Ga", "Ga", "Ga", "Cu", "Cu", "Cu", "Cu", "Sc", "Sc", "Sc", "Sc"], "cartesian_positions_angstrom": [[4.733, 4.949, -14.57], [2.741, 1.183, -14.344], [7.042, 1.235, -14.581], [0.452, 5.06, -14.213], [4.785, 2.518, -14.253], [0.272, 2.299, -14.101], [-2.082, 6.289, -13.656], [2.642, 6.465, -14.042], [6.469, 3.785, -12.965], [2.586, 3.7, -13.164], [1.412, 6.057, -12.024], [4.627, 5.892, -12.007], [1.559, 0.884, -11.998], [7.71, 0.868, -12.074], [-0.076, 3.742, -11.892], [4.604, 0.921, -11.904], [1.517, 2.655, -10.418], [-1.518, 2.655, -10.431], [0.042, 5.328, -10.374], [4.613, 7.964, -10.491], [6.159, 0.018, -10.461], [3.08, 0.044, -10.426], [3.091, 5.317, -10.393], [6.109, 5.298, -10.392], [4.614, 2.604, -10.369], [1.589, 4.432, -9.752], [-1.591, 4.462, -9.789], [-0.007, 7.08, -9.783], [0.001, 1.77, -9.748], [3.067, 7.07, -9.774], [-3.047, 7.059, -9.794], [3.067, 1.816, -9.722], [6.165, 1.82, -9.746], [4.611, 4.355, -9.761], [-1.533, 4.435, -7.89], [1.549, 4.428, -7.862], [0.002, 1.758, -7.866], [0.004, 7.112, -7.889], [3.08, 7.108, -7.885], [-3.073, 7.104, -7.894], [6.167, 1.77, -7.862], [3.067, 1.776, -7.844], [4.61, 4.422, -7.864], [0.004, 3.549, -7.25], [-1.533, 6.214, -7.256], [1.54, 6.211, -7.251], [4.617, 0.889, -7.242], [7.693, 0.88, -7.232], [1.54, 0.878, -7.233], [4.618, 6.205, -7.257], [3.077, 3.549, -7.216], [6.157, 3.551, -7.238], [1.54, 6.214, -5.355], [4.617, 0.887, -5.35], [3.078, 3.549, -5.333], [4.616, 6.213, -5.358], [7.693, 0.884, -5.344], [6.156, 3.549, -5.347], [-1.535, 6.214, -5.359], [1.538, 0.882, -5.344], [0.001, 3.547, -5.354], [3.078, 7.1, -4.723], [6.154, 1.774, -4.721], [4.617, 4.438, -4.721], [-3.075, 7.099, -4.724], [0.002, 1.773, -4.72], [-1.535, 4.438, -4.724], [0.002, 7.102, -4.725], [3.077, 1.772, -4.719], [1.538, 4.438, -4.722], [3.076, 7.103, -2.836], [6.152, 1.776, -2.836], [4.614, 4.44, -2.836], [-3.076, 7.103, -2.836], [0.0, 1.776, -2.836], [-1.538, 4.44, -2.836], [0.0, 7.103, -2.836], [3.076, 1.776, -2.836], [1.538, 4.44, -2.836], [0.0, 0.0, -2.205], [7.69, 2.664, -2.205], [6.152, 5.327, -2.205], [-1.538, 7.991, -2.205], [1.538, 2.664, -2.205], [0.0, 5.327, -2.205], [1.538, 7.991, -2.205], [4.614, 2.664, -2.205], [3.076, 5.327, -2.205], [0.0, 0.0, -0.312], [7.69, 2.664, -0.312], [6.152, 5.327, -0.312], [-1.538, 7.991, -0.312], [1.538, 2.664, -0.312], [0.0, 5.327, -0.312], [1.538, 7.991, -0.312], [4.614, 2.664, -0.312], [3.076, 5.327, -0.312], [3.076, 7.103, 0.312], [6.152, 1.776, 0.312], [4.614, 4.44, 0.312], [-3.076, 7.103, 0.312], [0.0, 1.776, 0.312], [-1.538, 4.44, 0.312], [0.0, 7.103, 0.312], [3.076, 1.776, 0.312], [1.538, 4.44, 0.312], [3.076, 7.103, 2.199], [6.152, 1.776, 2.199], [4.614, 4.44, 2.199], [-3.076, 7.103, 2.199], [0.0, 1.776, 2.199], [-1.538, 4.44, 2.199], [0.0, 7.103, 2.199], [3.076, 1.776, 2.199], [1.538, 4.44, 2.199], [1.538, 6.215, 2.83], [4.614, 0.888, 2.83], [3.076, 3.552, 2.83], [4.614, 6.215, 2.83], [7.69, 0.888, 2.83], [6.152, 3.552, 2.83], [-1.538, 6.215, 2.83], [1.538, 0.888, 2.83], [0.0, 3.552, 2.83], [1.534, 6.212, 4.724], [4.612, 0.886, 4.727], [3.075, 3.548, 4.726], [4.609, 6.214, 4.728], [7.686, 0.884, 4.728], [6.146, 3.547, 4.725], [-1.539, 6.215, 4.722], [1.539, 0.888, 4.725], [-0.001, 3.549, 4.72], [3.067, 7.098, 5.354], [6.148, 1.771, 5.356], [4.608, 4.437, 5.354], [-3.077, 7.102, 5.346], [-0.0, 1.773, 5.346], [-1.542, 4.437, 5.335], [-0.001, 7.104, 5.351], [3.077, 1.774, 5.356], [1.537, 4.436, 5.347], [-1.546, 4.435, 7.21], [-3.081, 7.101, 7.23], [-0.002, 1.77, 7.229], [-0.004, 7.102, 7.246], [1.533, 4.433, 7.235], [6.149, 1.769, 7.253], [4.606, 4.438, 7.249], [3.079, 1.774, 7.253], [3.059, 7.092, 7.253], [-1.535, 2.669, 7.851], [-3.073, 5.325, 7.853], [-0.015, 5.316, 7.841], [4.602, 7.983, 7.856], [1.533, 2.657, 7.873], [-1.547, 7.986, 7.877], [3.062, 5.315, 7.885], [4.617, 2.666, 7.89], [1.529, 7.986, 7.895], [-0.028, 5.308, 9.716], [7.701, 2.68, 9.738], [6.162, 5.326, 9.742], [4.58, 7.973, 9.733], [1.537, 2.648, 9.764], [-1.552, 7.99, 9.776], [4.623, 2.67, 9.805], [3.053, 5.304, 9.809], [1.522, 7.986, 9.83], [0.003, 1.753, 10.393], [-3.108, 7.119, 10.403], [-1.545, 4.438, 10.453], [1.492, 4.409, 10.405], [-0.037, 7.072, 10.398], [6.178, 1.794, 10.407], [3.078, 1.769, 10.478], [4.624, 4.46, 10.411], [3.08, 7.082, 10.458], [0.753, 0.68, 12.378], [0.305, 5.494, 12.172], [7.717, 2.119, 12.284], [5.567, 5.734, 12.284], [2.984, 1.821, 12.734], [1.534, 7.982, 12.611], [3.005, 5.279, 12.708], [-1.633, 7.268, 13.088], [5.224, 3.034, 12.975], [0.673, 3.088, 13.414], [-1.679, 4.475, 13.204], [4.193, 7.478, 13.974], [1.745, 0.924, 14.733], [0.413, 5.771, 14.563], [5.575, 5.566, 14.667], [7.241, 1.884, 14.701], [3.082, 2.93, 14.813], [-1.967, 7.022, 16.037], [0.963, 3.377, 16.156], [2.181, 7.414, 15.257], [5.24, 3.374, 15.887], [-0.096, 0.317, 16.451], [-1.517, 4.342, 16.125], [4.63, 0.727, 15.79], [3.028, 5.172, 16.251], [0.428, 6.159, 16.923], [2.338, 1.58, 17.149], [5.493, 5.573, 17.14], [6.752, 1.817, 17.252], [-2.623, 7.315, 18.4], [-0.324, 2.799, 18.28], [2.169, 7.357, 18.06], [4.234, 2.966, 18.11], [-0.316, 0.442, 19.06], [-2.712, 3.959, 18.626], [4.361, 0.372, 18.547], [1.789, 4.144, 18.477], [6.686, 1.609, 20.043], [4.434, 5.758, 19.667], [2.016, 1.634, 19.965], [-0.461, 5.612, 19.418]]}}], "notes_on_the_results": {"notes": ["the search could add or remove atoms at the chemical potentials given, as if from a reservoir, and the interface energy includes what that gained; had the two crystals been their only source, with pure elements left over, the same cells would give 1.77 J/m², or less if those elements reacted in turn"]}, "run_times": ["structure search with the learned potential PET-MAD, 2 runs (180 to 219 atoms): 686 to 1,055 s each on 16 vCPUs (AMD EPYC, Intel Xeon).", "r²SCAN relaxation in our DFT code, 2 runs (180 to 219 atoms): 182 to 305 s each on 16 vCPUs (AMD EPYC).", "r²SCAN single point in our DFT code (180 atoms): 736 s on 16 vCPUs (AMD EPYC).", "r²SCAN single point in our DFT code (219 atoms): 382 s on 16 vCPUs (AMD EPYC)."]}